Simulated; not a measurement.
{"formula": "IrZnIn", "space_group": "Pmmm", "property": "Mössbauer parameters", "of": {"nucleus": "193Ir"}, "method": {"name": "r²SCAN", "program": "dft", "known_error": "These runs use's own PAW data, which differ from the ground state's."}, "notes": ["Spin–orbit coupling is left out, which can move the gradients at and beside Ir and In. In our tests it moved some heavy elements' by next to nothing, and Bi's in Bi₂Se₃ by over half."], "values": {"sites": {"Ir": {"isomer_shift_mm_per_s": -0.76, "quadrupole_splitting_mm_per_s": -2.33, "Vzz_1e21_V_per_m2": -15.1, "asymmetry": 0.03, "Vzz_axis": "along a"}}}, "structure": {"cell": {"a": 2.915, "b": 4.261, "c": 4.585}, "sites": [["Ir", "1a", 0, 0, 0], ["Zn", "1f", 0.5, 0.5, 0], ["In", "1d", 0.5, 0, 0.5]], "relaxed_in": "r²SCAN", "starting_structure": "a calculated one from the Alexandria database"}, "ground_state": {"method": "r²SCAN", "program": "dft", "energy_above_hull_meV_per_atom": 9, "magnetic_order": "none"}, "notes_on_the_results": {"notes": ["The parameters are for atoms at rest. Velocities are for the γ ray of 73 keV. The splitting has the sign of eQVzz, for the ground level's tabulated quadrupole moment Q of +751 mb (Stone, IAEA, INDC(NDS)-0833, 2021).", "By Löwdin's projections in the DFT code, Ir's d orbitals hold 8.39 electrons, and dxy + dx²−y² − (dxz + dyz)/2 − dz² is +0.11, with z along the axis of Vzz. These counts move charge from anions to cations, so they compare only between sites with like neighbours, and to about 0.03 electron. A positive imbalance makes Vzz more positive, but uneven p orbitals, which aren't counted, often outweigh it.", "The isomer shift is against Ir metal, from the density at the nucleus by a straight line that is fitted to the measured shifts of 7 sites. So few sites make the known error itself unsure, and five of them are complex ions, which we calculated in salts of our own choice."]}, "run_times": {"this_property": ["r²SCAN single point with electric field gradients (3 atoms, 16,796 k-points): 2.4 min on 4 vCPUs (Intel Xeon).", "r²SCAN single point with electric field gradients on a coarser k-mesh as a check (3 atoms, 6,760 k-points): 15 s on 4 vCPUs (AMD EPYC).", "r²SCAN single point (3 atoms, 3,520 k-points): 23 s on 4 vCPUs (AMD EPYC).", "Together these used 12 vCPU-minutes."]}}